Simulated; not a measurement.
{"formula": "Cr3C2", "space_group": "Pnma", "property": "relaxed structure and ground state", "method": {"name": "BLYP", "program": "dft", "in_general": "The crystal is relaxed with density functional theory in a plane-wave PAW code, using BLYP, a GGA functional, with spin. DFT starts from a learned potential's guess (PET-MAD or PET-OMat) where that lies near the starting structure, and from the starting structure too where the guess goes far. A few collinear magnetic orders are tried wherever a moment survives, and the relaxation keeps the starting symmetry unless such an order lowers it. All this is at 0 K, for perfectly ordered crystals, without zero-point energy, spin–orbit coupling, a Hubbard U or long-range dispersion forces."}, "values": {"volume_Å3_per_atom": 9.1, "density_g_per_cm3": 6.57, "formation_energy_eV_per_atom": -0.006, "band_gap_eV": 0.0, "magnetic_order": "none"}, "structure": {"cell": {"a": 5.563, "b": 2.826, "c": 11.577}, "sites": [["Cr", "4c", 0.0186, 0.25, 0.0955], ["Cr", "4c", 0.1902, 0.25, 0.7257], ["Cr", "4c", 0.3678, 0.25, 0.9304], ["C", "4c", 0.0962, 0.25, 0.2949], ["C", "4c", 0.2382, 0.25, 0.5469]], "relaxed_in": "BLYP", "starting_structure": "a measured one from the Crystallography Open Database", "before_relaxation": {"space_group": "Pnma", "cell": {"a": 5.533, "b": 2.829, "c": 11.472}, "sites": [["Cr", "4c", 0.0163, 0.25, 0.0983], ["Cr", "4c", 0.1808, 0.25, 0.7265], ["Cr", "4c", 0.3691, 0.25, 0.9313], ["C", "4c", 0.0993, 0.25, 0.2939], ["C", "4c", 0.2404, 0.25, 0.5469]]}}, "measured": ["Measured at an unlisted temperature: a = 5.533 Å, b = 2.829 Å and c = 11.472 Å (Acta Chemica Scandinavica, 1969; COD 9009906). The relaxed volume is 1.4% larger. In the measured cell, the relaxed fractional coordinates put every atom within 0.06 Å of its measured place."], "notes_on_the_results": {"notes": ["Relaxed Cr₃C₂: space group Pnma, 20 atoms in the primitive cell, 9.10 Å³ per atom, 6.57 g/cm³", "Neighbours: Cr1 has 5 C (4 at 2.04 to 2.35 and 1 at 2.67 Å) and 11 Cr at 2.59 to 2.83 Å. Cr2 has 5 C (2 at 2.01, 1 at 2.09 and 2 at 2.14 Å) and 10 Cr at 2.55 to 2.84 Å. Cr3 has 5 C (2 at 2.04, 1 at 2.08 and 2 at 2.12 Å) and 9 Cr at 2.55 to 2.83 Å. C1 has 8 Cr (7 at 2.01 to 2.35 and 1 at 2.67 Å). C2 has 7 Cr at 2.04 to 2.27 Å.", "Formation energy: −0.006 eV per atom, from antiferromagnetic bcc Cr (space group Im-3m) and graphite (space group P6_3/mmc).", "Magnetism: no moments. No lower state came from starting with parallel or opposed spins.", "Band gap (BLYP): none, so it is a metal. The density of states at the Fermi level, averaged over about 0.1 eV, is 0.83 per eV per atom."]}, "run_times": {"this_calculation": ["BLYP single point, 24 runs (20 atoms): from 14 s (180 k-points, light settings) to 6.9 min (180 k-points, spin-polarised, light settings) on 4 vCPUs, summing to 75 min.", "BLYP single point, 9 runs (spin-polarised, light settings): from 23 s (20 atoms, 180 k-points) to 2.5 min (20 atoms, 144 k-points) on 16 vCPUs, summing to 8.0 min.", "BLYP relaxation, 5 runs (20 atoms): from 66 s (252 k-points, 9 steps) to 5.3 min (200 k-points, spin-polarised, 9 steps) on 16 vCPUs, summing to 14 min.", "BLYP single point with band energies (20 atoms, 252 k-points, bands at 225 k-points): 14 s on 16 vCPUs (AMD EPYC).", "Together these used 11 vCPU-hours."]}}